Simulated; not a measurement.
{"formula": "MgRh2Sb", "space_group": "P4/mmm", "property": "Mössbauer parameters", "of": {"nucleus": "121Sb"}, "method": {"name": "r²SCAN", "program": "dft", "known_error": "In our tests its isomer shifts missed 16 measured ones by 0.5 mm/s on average, and its quadrupole couplings missed 83 measured ones of various elements, three of them Sb's, by 10% in the median."}, "notes": ["The parameters are for atoms at rest. Velocities are for the γ ray of 37.13 keV. The coupling is eQVzz, for the ground level's tabulated quadrupole moment Q of −543 mb (Stone, IAEA, INDC(NDS)-0833, 2021).", "The isomer shift is against InSb, from the density at the nucleus by a straight line that is fitted to the measured shifts of 16 sites. In our tests that line put InSb itself at +0.47 mm/s, and not at zero. How well it ranks similar crystals hasn't been tested.", "Spin–orbit coupling is left out, which can move the gradients at and beside Sb. In our tests it moved some heavy elements' by next to nothing, and Bi's in Bi₂Se₃ by over half."], "caution": "Some of these results are doubtful; see the notes after them.", "structure": {"cell": {"a": 4.222, "c": 3.536}, "sites": [["Mg", "1a", 0, 0, 0], ["Rh", "2e", 0, 0.5, 0.5], ["Sb", "1c", 0.5, 0.5, 0]], "relaxed_in": "r²SCAN", "starting_structure": "a calculated one from the Open Quantum Materials Database"}, "values": {"sites": {"Sb": {"isomer_shift_mm_per_s": 2.46, "quadrupole_coupling_mm_per_s": 0.43, "Vzz_1e21_V_per_m2": -0.98, "asymmetry": 0, "Vzz_axis": "along c"}}}, "ground_state": {"method": "r²SCAN", "program": "dft", "energy_above_hull_meV_per_atom": 55, "magnetic_order": "none"}, "notes_on_the_results": {"notes": ["At Sb, a coarser mesh of k-points changes the quadrupole coupling by 0.03 mm/s.", "By Löwdin's projections, Sb's valence shell holds 1.57 s and 3.51 p electrons, of which the p orbital along the axis of Vzz holds 1.11 electrons, and the two across it 1.20 each on average. These counts move charge from anions to cations, so they compare only between sites with like neighbours, and to about 0.03 electron. In our tests an imbalance of under 0.2 electron followed the gradient poorly. In a few test crystals an s electron was worth about −19 mm/s of shift, and a p electron +1.", "The remaining notes are on the crystal's structure and ground state.", "Another structure of this formula, one from Alexandria in space group I4/mmm, lies 10 meV per atom below the crystal."]}, "run_times": {"this_property": ["r²SCAN single point with electric field gradients (4 atoms, 15,884 k-points): 11 s on 16 vCPUs (Intel Xeon).", "r²SCAN single point with electric field gradients (4 atoms, 6,300 k-points): 32 s on 4 vCPUs (Intel Xeon).", "r²SCAN single point (4 atoms, 3,146 k-points): 22 s on 4 vCPUs (Intel Xeon).", "Together these used 6.5 vCPU-minutes."]}}